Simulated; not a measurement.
{"formula": "Cs4ZnGe2O7", "space_group": "P-1", "property": "Bader charges", "method": {"name": "r²SCAN, with Bader's analysis of the density", "program": "our DFT code", "known_error": "In our tests on over 100 crystals, our DFT code's and VASP's mean charges of an element differed by 0.01 e in the median, and by about 0.3 e at most, in perchlorates, where our DFT code's match a calculation with all the electrons."}, "notes": ["Sites are numbered by element in the order of the structure's list, and are given only where an element's atoms differ by 0.05 e or more.", "A Bader charge is not an oxidation state: in a salt it's usually smaller, and in an alloy it also counts how the atoms share the space.", "Our own script averages the atoms' charges, and gives any maximum of the density on a bond between two like atoms of a non-metal or metalloid to those atoms.", "The remaining notes are on the crystal's structure and ground state.", "The gap in r²SCAN is typically 20 to 30% too narrow, by our tests."], "values": {"mean_charges_e": {"Cs": 0.86, "Zn": 1.23, "Ge": 2.38, "O": -1.35}, "charges_of_unlike_sites_e": {"O1": -1.39, "O2": -1.33, "O3": -1.35, "O4": -1.34}, "mean_basin_volumes_Å3": {"Cs": 36.1, "Zn": 14.5, "Ge": 8.3, "O": 18.1}}, "structure": {"cell": {"a": 6.672, "b": 7.624, "c": 7.585, "alpha": 114.66, "beta": 107.75, "gamma": 100.6}, "sites": [["Cs", "2i", 0.1835, 0.7742, 0.4174], ["Cs", "2i", 0.4359, 0.7225, 0.9554], ["Zn", "1a", 0, 0, 0], ["Ge", "2i", 0.2774, 0.2718, 0.4185], ["O", "1h", 0.5, 0.5, 0.5], ["O", "2i", 0.0163, 0.2579, 0.2505], ["O", "2i", 0.2941, 0.2599, 0.6436], ["O", "2i", 0.3028, 0.0582, 0.2193]], "relaxed_in": "r²SCAN", "starting_structure": "a calculated one from the Open Quantum Materials Database"}, "ground_state": {"method": "r²SCAN", "program": "our DFT code", "energy_above_hull_meV_per_atom": 50, "magnetic_order": "none"}, "notes_on_the_results": {"notes": ["The basins leave out 3% of the cell, where the density is under 0.001 electrons per bohr³."]}, "run_times": {"this_property": ["Our DFT code, r²SCAN single point with Bader charges (14 atoms, 150 k-points): 24 s on 16 vCPUs (Intel Xeon)."]}}